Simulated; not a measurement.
{"formula": "CuAu2F12", "space_group": "C2/c", "property": "Bader charges", "method": {"name": "r²SCAN+U (U = 3 eV on Cu), with Bader's analysis of the density", "program": "our DFT code", "known_error": "In our tests on over 100 crystals, our DFT code's and VASP's mean charges of an element differed by 0.01 e in the median, and by about 0.3 e at most, in perchlorates, where our DFT code's match a calculation with all the electrons."}, "notes": ["Sites are numbered by element in the order of the structure's list, and are given only where an element's atoms differ by 0.05 e or more.", "A Bader charge is not an oxidation state: in a salt it's usually smaller, and in an alloy it also counts how the atoms share the space.", "Our own script averages the atoms' charges, and gives any maximum of the density on a bond between two like atoms of a non-metal or metalloid to those atoms.", "The values leave out spin–orbit coupling.", "The remaining notes are on the crystal's structure and ground state.", "In our tests on five chlorides and bromides, the gap in r²SCAN with a U was up to 1.5 eV too narrow. We have tested no fluoride, whose gap may be several eV too narrow.", "r²SCAN+U can choose the wrong magnetic order, or give one to a crystal that really has none.", "Where Cu is beyond divalent, the gap and the moments can be false: r²SCAN with a U gave both to LaCuO₃, whose films are paramagnetic metals (Wang et al., arXiv:2504.07369, 2025)."], "caution": "The crystal's structure or ground state is in some doubt; see the notes after the results.", "values": {"mean_charges_e": {"Cu": 1.52, "Au": 2.21, "F": -0.49}, "charges_of_unlike_sites_e": {"F1": -0.56, "F2": -0.56, "F3": -0.44, "F4": -0.56, "F5": -0.43, "F6": -0.42}, "mean_basin_volumes_Å3": {"Cu": 8.8, "Au": 11.3, "F": 13.5}}, "structure": {"cell": {"a": 10.306, "b": 8.396, "c": 9.828, "beta": 114.63}, "sites": [["Cu", "4e", 0, 0.1761, 0.25], ["Au", "8f", 0.2497, -0.0008, 0.6265], ["F", "8f", 0.1298, 0.159, 0.4891], ["F", "8f", 0.123, -0.0064, 0.731], ["F", "8f", 0.1338, 0.3437, 0.7398], ["F", "8f", 0.1293, 0.3362, 0.2358], ["F", "8f", 0.134, 0.1579, 0.9968], ["F", "8f", 0.1296, 0.4943, 0.4732]], "relaxed_in": "r²SCAN+U (U = 3 eV on Cu)", "starting_structure": "a guess, made by putting other elements into another crystal's structure, and relaxing or resizing it with learned potentials"}, "ground_state": {"method": "r²SCAN+U", "program": "our DFT code", "energy_above_hull_meV_per_atom": 0, "magnetic_order": "ferromagnetic", "kind_of_order_is_decided_in_this_method": false}, "notes_on_the_results": {"notes": ["The remaining notes are on the crystal's structure and ground state.", "The magnetic order is undecided, since the lowest states are too close to rank with confidence.", "The gap depends on the order: in r²SCAN+U and on the same k-points, another state, with opposed spins and no net moment, has a gap that is 0.07 eV wider."]}, "run_times": {"this_property": ["Our DFT code, r²SCAN+U single point with Bader charges (30 atoms, 120 k-points, spin-polarised): 90 s on 16 vCPUs (AMD EPYC)."]}}